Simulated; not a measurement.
{"formula": "DyNiSb", "space_group": "F-43m", "property": "relaxed structure and ground state", "method": {"name": "PBE0", "program": "our DFT code", "in_general": "The crystal is relaxed with density functional theory in our DFT code, a plane-wave PAW code, using PBE0, a hybrid functional with a quarter of exact exchange, with spin. DFT starts from a learned potential's guess (PET-MAD or PET-OMat) where that lies near the starting structure, and from the starting structure too where the guess goes far. A few collinear magnetic orders are tried wherever a moment survives, and the relaxation keeps the starting symmetry unless such an order lowers it. All this is at 0 K, for perfectly ordered crystals, without zero-point energy, spin–orbit coupling, a Hubbard U or long-range dispersion forces. Here r²SCAN relaxes each crystal first and searches its magnetic orders. PBE0 then relaxes it again on a coarser k-mesh, and its energy is corrected to the usual mesh by the change that r²SCAN shows between the two. In HSE06, where we tested it, that leaves an error of about 2 meV per atom in an insulator, and up to 20 in a metal. Where both functionals give a crystal no moments and a gap of over 0.15 eV, and r²SCAN shows that the coarser mesh displaces its structure, that is corrected in the same way.", "caveats": ["Elemental Ni's magnetic order and energy are in doubt, since its d orbitals have several states. In our tests in HSE06, a ferromagnet of lower symmetry lay 0.05 eV per atom below the cubic one that was compared.", "Holding 4f in the core can leave false steps in formation energy against La and Lu, which keep it in the valence. We haven't measured them in PBE0. A frozen 4f shell overstates the lanthanides' contraction. In our r²SCAN tests against measured cells, insulators' volumes were typically 2% too large with Pr or Nd and 1 to 2% too small with Dy to Tm, against 0.5% too large with Y, La or Lu.", "Our PAW files hold the 4f electrons of Dy in the core, as those of a trivalent ion, so its 4f moments and levels are left out unless a method treats that shell by name."]}, "notes": ["Dy is calculated as trivalent, with its 4f electrons held in the core, so their moment and levels are left out. Its PAW file is pslibrary's, regenerated by Quantum ESPRESSO 7.5's atomic code with an added f projector that was set by agreement with VASP.", "Holding 4f in the core can leave false steps in formation energy against La and Lu, which keep it in the valence. We haven't measured them in PBE0. A frozen 4f shell overstates the lanthanides' contraction. In our r²SCAN tests against measured cells, insulators' volumes were typically 2% too large with Pr or Nd and 1 to 2% too small with Dy to Tm, against 0.5% too large with Y, La or Lu.", "Elemental Ni's magnetic order and energy are in doubt, since its d orbitals have several states. In our tests in HSE06, a ferromagnet of lower symmetry lay 0.05 eV per atom below the cubic one that was compared."], "structure": {"cell": {"a": 6.303}, "sites": [["Dy", "4a", 0, 0, 0], ["Ni", "4c", 0.25, 0.25, 0.25], ["Sb", "4b", 0.5, 0.5, 0.5]], "relaxed_in": "PBE0", "starting_structure": "a measured one from the Crystallography Open Database", "before_relaxation": {"space_group": "F-43m", "cell": {"a": 6.308}, "sites": [["Dy", "4a", 0, 0, 0], ["Ni", "4c", 0.25, 0.25, 0.25], ["Sb", "4b", 0.5, 0.5, 0.5]]}}, "values": {"volume_Å3_per_atom": 20.86, "density_g_per_cm3": 9.1, "band_gap_eV": 1.04, "least_direct_gap_eV": 2.1, "magnetic_order_without_4f_moments": "none"}, "measured": ["Measured at an unlisted temperature: a = 6.308 Å (Proc. Rare Earth Res. Conf., 11th 2, 642, 1974; COD 1524279). The relaxed volume is 0.2% smaller."], "notes_on_the_results": {"notes": ["Relaxed DyNiSb: space group F-43m, 3 atoms in the primitive cell, 20.86 Å³ per atom, 9.10 g/cm³", "Neighbours: Dy has 4 Ni at 2.73 Å and 6 Sb at 3.15 Å. Ni has 4 Sb at 2.73 Å and 4 Dy at 2.73 Å. Sb has 4 Ni at 2.73 Å and 6 Dy at 3.15 Å.", "Formation energy: −1.112 eV per atom, from hcp Dy (space group P6_3/mmc, with weak antiferromagnetic 5d moments in PBE0), fcc Ni (space group Fm-3m, antiferromagnetic in the lowest state that our search found in PBE0, unlike the real metal) and rhombohedral Sb (space group R-3m).", "Magnetism: no moments. Dy's 4f moment is left out, since its 4f electrons are held in the core. No lower state with moments came from a search in r²SCAN, or from a start with high spins in PBE0.", "r²SCAN had relaxed the crystal to 20.93 Å³ per atom.", "Band gap (PBE0): 1.04 eV, indirect, from Γ to X. The least direct gap is 2.10 eV, at a point near k = (0.17, 0.06, 0). On this structure r²SCAN's gap is 0.42 eV, and its least direct gap is 1.33 eV. Here k is in the reciprocal axes of the conventional cell."]}, "run_times": {"this_calculation": ["Our DFT code, r²SCAN single point, 5 runs (3 atoms): from 4 s (5×5×5 k-mesh, spin-polarised) to 6 s (5×5×5 k-mesh) on 4 vCPUs, summing to 24 s.", "Our DFT code, r²SCAN relaxation (3 atoms, 7×7×7 k-mesh, 4 steps): 4 s on 4 vCPUs (AMD EPYC).", "Our DFT code, PBE0 single point, 4 runs (3 atoms): from 8 s (5×5×5 k-mesh) to 15 s (5×5×5 k-mesh, spin-polarised) on 16 vCPUs, summing to 47 s.", "Our DFT code, PBE0 relaxation (3 atoms, 5×5×5 k-mesh, 4 steps): 41 s on 16 vCPUs (Intel Xeon).", "Our DFT code, r²SCAN single point with band energies, 3 runs (3 atoms, 7×7×7 k-mesh): from 6 s (bands at 11 k-points) to 8 s (bands at 72 k-points) on 4 vCPUs (Intel Xeon), summing to 20 s.", "Our DFT code, PBE0 single point with band energies (3 atoms, 6×6×6 k-mesh, bands at 1 k-point): 14 s on 16 vCPUs (Intel Xeon).", "Together these used 30 vCPU-minutes."]}}